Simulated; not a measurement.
{"film": "W", "face": "W(110)", "precursor": "WF6", "co_reactants": ["(CH3)3CNH2"], "about": "A calculated cycle of thermal atomic layer deposition (ALD), in growth on one face of the film itself, so it says nothing of nucleation on another material. Its values are calculated, and use a measurement only where they say so. The precursor and the process may never have been tried, and volatility wasn't calculated. * marks an adsorbed species, (g) a gas and (s) a solid. Formulas show which atoms are joined, and no multiple bonds.", "caveat": "In rev-vdW-DF2's tests of this slab with Cl, CO and an adatom, a finer k-mesh than the energies' moved an energy of adsorption by up to 0.04 eV (2.1%), a wider cell (where the site was the same) by 0.010 eV (0.5%), and more held layers by 0.02 eV (0.8%), where the percentages are of those energies' mean size.", "series": ["Thermal ALD on W(110) with (CH3)3CNH2, in which the metal's precursor changes", "Thermal ALD on W(110) from WF6, in which the co-reactant changes", "Thermal ALD from WF6 and (CH3)3CNH2, in which the film or its face changes"], "conditions": "WF6 at 10 Pa for 2 s, then (CH3)3CNH2 at 100 Pa for 10 s, each followed by 5 s in vacuum.", "method": {"slab": "The slab was cut from the crystal at rev-vdW-DF2's lattice (a = 3.172 Å), and is 6.7 Å thick, with its lowest 50% of atoms held.", "dft": "Plane-wave PAW DFT in our DFT code. Each adsorbed fragment and each step was calculated alone on a slab about 11 to 14 Å wide. Learned potentials proposed poses and paths, and rev-vdW-DF2 gave the structures and the adsorbates' harmonic vibrations. r²SCAN+rVV10, optB88-vdW and RPBE are single points on those. optB88-vdW is close kin to rev-vdW-DF2, so their agreement shows little. RPBE has no dispersion, and can leave a molecule unbound on those structures, which acts as a false barrier to its landing, so its kinetics means little for bulky precursors.", "network": "The steps were listed by rule: the loss of each ligand, the scissions of small fragments, chosen transfers of H and of ligands, and the ways to volatile products. A step outside that list may be faster. A metal complex or silane that any of our cycles doses is taken only in the pose in which it lands, even where a step makes it on the face. Some have a form that is lower by 0.2 to about 2 eV, so such a step can be far too slow. A larger ligand breaks down only by the one or two routes that a rough search with the learned potential PET-MAD found easiest, and takes H in one order. That choice matters: for one Ru precursor, adding other cycles' carbon fragments cut the growth 7 to 600 times, and the precursor's own deposition thousands of times.", "rates": "Harmonic transition-state theory, on the adsorbates' own modes less a saddle's lowest, with those under 50 cm⁻¹ raised to that, and ideal gases with their full entropy. There's no tunnelling, and equivalent paths count once. Diffusion and a molecule's landing in its adsorbed state are assumed to have no barrier. An atom joins or leaves a solid, with no barrier, as a bare adatom. On a flat face a lone one usually lies well above the solid, so the last ligand may leave more easily at a real step or island. A metal atom can also do so with one of the face's O, as at a kink, and in a further run with one halogen. Either can give etching, which may or may not be real. Where DFT's layers of a compound film's own elements, or of Al or Zn, gather into islands, atoms also pass straight between those and the solids, which can speed etching as well as growth, though a step's values are a lone adatom's. Other atoms first have to leave theirs.", "simulation": "Our own mean-field rate equations, with 15 sites a nm² and nothing fitted to measurements, ran from the clean face for up to 100 cycles. Residues can go on building up for thousands, so even a growth that isn't marked as still changing may later fall, or stop. By-products never return, one with a metal, Si or B but no C or H leaves no faster than its vapour pressure in that functional allows (where it isn't also a reactant, and the calculated solids and 100 Pa of O2 can make it up; RPBE's is often many powers of ten above the others', and can give false etching), and the face keeps its structure. In a cycle, residues stay on top and block the face, and a solid that their chemical potentials favour is only noted. The precursor was also run by itself, on the steps that all its cycles on this face share, and once more with its metal's carbides, nitrides, oxides and phosphides free to grow and one atomic layer of the film within reach. Any carbon of its own can also become graphite, with no barrier, in a third such run, and in no other. In those three its own O, and its N except on a nitride, are crowded as its other fragments are. No other solid has a surface of its own, so the model can miss the growth of an oxide that ends a real window. The cycles ended sooner only where they repeated exactly, or were very slow to integrate. Any others are marked as still changing if their deposit varied by over 5% plus 0.005 atoms a nm² in the last 30, unless they swing. A swing's mean can depend on the time steps. Bare foreign adatoms that are under 1e-20 a site name no solid, unless the face also holds islands of them, or bare carbon chains.", "crowding": "A fragment's binding weakens as in DFT's layers of it, or of one with the same two or more atoms other than H, and steeply beyond the densest, which a small cell can make too sharp for a large ligand. Any other, and NH3, is raised by the layer's spreading pressure times its van der Waals footprint, and if it's volatile by at most its binding. Any attraction in DFT's layers is left out, unless single atoms gather into islands. A gas with a calculated vapour pressure counts as volatile above 1e-4 Pa, a sharp switch that can itself start or stop the growth. Only this cycle's own layers lend their curves, so another cycle on this face may crowd the same fragment differently. A molecule that may lie on top of the layer takes almost no room, so one that evaporates slowly can pile up past a layer. A metal complex's saddle is raised as its reactants are, and any other by the mean of its two sides. There are no hydrogen bonds between unlike species, so NH3 and H2O are hindered too much. In 5678 of our rev-vdW-DF2 calculations of a fragment or a saddle in a layer of another, made after this rule was chosen, the mean rise was 0.52 eV, and 0.80 eV by this rule, whose mean error was 0.50 eV (77% of the rises' mean size). 40% of those layers were of O, CO, Cl or F, and 75% on pure metals. A full layer can jam, since a step's products need their whole size in it, which can give a false lack of growth. Growth can be very sensitive to those sizes: making one residue 7% smaller cut one cycle's a hundredfold, and giving fragments that differ only in H their own sizes, in place of one, moved some onsets by over 200 K, in several functionals alike. The model also assumes that H crowds only H, that bare metal atoms crowd only each other, that a co-reactant's own O, N, halogen, Si, B, Al or Zn species crowd only each other (but for O beside a halide or oxide precursor), and that all the rest crowd each other. In DFT's layers those groups do crowd each other. The assumption stands in for a real layer's defects and for reactions on top of it, so the groups' amounts can add up to more than a real face holds. One further run has a single group. Where a layer was calculated in two cells, and its lone fragment binds more strongly in the wider one than in the narrower, that gain is left out, as is any smaller repulsion."}, "checks_against_measurements": ["This model missed our pass mark against published processes (70% of each outcome right, and temperatures within 50 K, better than guessing their median and 75% in order). So did an earlier version, whose cases guided its changes. It ran at its own doses, on flat faces, and is fitted to no case, but wasn't built blind to any. Growth counted, self-limited or not, at any temperature that the paper tried, unless one foreign solid stayed favoured. The figures are rev-vdW-DF2's. Its new cases are too few for a pass. Of 6 processes that grew the metal, it grew it in 3, but all of those are just old cases with one more dose. In 6 that grew an oxide or a nitride, it grew no metal, but nothing else either. For 7 precursors, its temperatures of decomposition were a mean 219 K from the published ones (42% of the absolute temperature; +162 K with its sign), or 120 K (23%; +40 K) if their carbon can become graphite, against 85 K for guessing their median. Many of the published ones are only upper bounds, and one is disputed. On the old cases, which are no test of the changes, it grew the metal in 19 of the 24 that did (RPBE in 4, and rev-vdW-DF2 in 2 if every adsorbate crowds every other), and wrongly in 3 of the 11 that didn't. It was off by 78 K (16%; +58 K) in 18 lowest reported temperatures of growth, against 47 K for guessing, and by 267 K (50%; +255 K) in 8 of decomposition, or 126 K (24%; +37 K) with graphite, against 86 K. Temperatures outside 50 to 650 °C count as those ends, and without graphite 9 of the 15 precursors didn't decompose below 650 °C. Most of the processes that grew the metal burn the ligands of Ru, Rh or Ir, and none confirms the model's growth from a chloride, or of a silicide or an aluminide.", "The model also missed our pass mark on published processes for Co, Cu, Ni, Pt, W and four nitrides, with no silicide or aluminide among them. They were listed beforehand, but the model was then changed after runs on closely related cycles, and a few weren't calculated. In rev-vdW-DF2 it grew the metal in 13 of 15 that did (7 if every adsorbate crowds every other, and 4 in RPBE), though two of those were only a Cu precursor's own decomposition. The count stayed at 13 until more of nitrogen's steps were added, which made it 14, but that came after these results had been seen, so the gain is no test. It grew the metal in just 2 of 12 more that had been set aside as poorer tests. It grew a conducting nitride in 2 of 10 that did, and only from 450 °C. Of 28 that gave an oxide, another nitride or nothing, it wrongly grew the conductor in 11 (4 with that crowding), and nothing in 14. With O₂ or O₃ as the only co-reactant, all 12 processes of Co, Cu, Ni and W really gave oxides, but it gave the metal in 7. It was off by a mean 122 K (23% of the absolute temperature; +89 K with its sign) in 11 lowest reported temperatures of growth, most of all on the nitrides, against 79 K for guessing their median. In 11 temperatures of decomposition, many only bounds and none on Cu or Ni, it was off by 264 K (51%; +264 K), or 135 K (26%; +84 K) with graphite, against 66 K. Those figures count as 650 °C the 2 that didn't grow below that, and the 7 that didn't decompose (1 with graphite).", "Against the tabulated enthalpies of 26 whole reactions of 12 precursors (halides, carbonyls and RuO₄), for each molecule of precursor, the mean absolute error was 1.57 eV (47% of the mean size) in rev-vdW-DF2, 1.59 (47%) in r²SCAN+rVV10, 1.94 (57%) in optB88-vdW and 1.76 (52%) in RPBE. Every one was too far uphill in every method, so the methods' spread doesn't show this error. VASP repeated three of them in all but RPBE, and was a further 0.05 to 0.36 eV uphill (2% to 13% of the error). In rev-vdW-DF2, 93 differences between them of over 0.3 eV (5.1 on average) were 15% off, and 95% had the right sign. So rev-vdW-DF2 missed our pass mark (0.5 eV and 15%). For 3 that burn two precursors' ligands, the mean absolute error was 5.53 eV (8.9% of the mean size) in rev-vdW-DF2, 4.46 (7.1%) in r²SCAN+rVV10, 5.67 (9.1%) in optB88-vdW and 4.88 (7.8%) in RPBE. So rev-vdW-DF2 missed our pass mark (the same).", "Against 15 barriers of small molecules on Ru, Rh, Ir and NiAl, derived from measurements (three are those of functionals that match molecular beams, one of them RPBE), the mean absolute error was 0.41 eV (46% of the mean size) in rev-vdW-DF2, 0.50 (55%) in r²SCAN+rVV10, 0.35 (39%) in optB88-vdW and 0.16 (18%) in RPBE. On average rev-vdW-DF2 put the 7 from the gas 0.56 eV (77%) too low, the 5 splittings on the surface 0.29 eV (31%) too low and the 3 recombinations 0.28 eV (22%) too high. In rev-vdW-DF2, 29 differences between them of over 0.2 eV (0.87 on average) were 58% off, and 86% had the right sign. So rev-vdW-DF2 missed our pass mark (0.2 eV and 25%, with differences under 50% off and 85% right in sign). RPBE met it. Trends between faces are barely tested. No measured case had a halogen, a precursor or a large ligand, or was on Mo or a silicide.", "Against 9 binding energies of H, O and small molecules on Ru, Rh and Ir, derived from measurements, the mean absolute error was 0.33 eV (29% of the mean size) in rev-vdW-DF2, 0.49 (43%) in r²SCAN+rVV10, 0.33 (29%) in optB88-vdW and 0.29 (25%) in RPBE. In rev-vdW-DF2, all of them were too strong. RPBE's error is mostly that of NH₃ and two alkanes, which it binds too weakly or not at all. In rev-vdW-DF2, 7 differences between them of over 0.2 eV (0.61 on average) were 25% off, and 100% had the right sign. So rev-vdW-DF2 missed our pass mark (0.2 eV and 25%, with differences under 50% off and 85% right in sign). Trends between faces are barely tested. No measured case had a halogen, a precursor or a large ligand, or was on Mo or a compound."], "this_network": {"fragments": 67, "steps": {"with a saddle": 98, "with an estimated top": 5, "dropped, since a fragment of theirs falls apart by itself": 1}, "layers": 12}, "how_steps_are_given": "Each functional's list is the reaction energy and the barrier (electronic, in eV), and log10 of the rate constant per second at 200, 300 and 400 °C. All are for the bare face, and count from reactants that lie apart, so crowding changes them. A rate is the constant times each reactant's coverage, and a landing's is for one site at its dose's pressure. The bonds and the prefactor are rev-vdW-DF2's, and the prefactor goes with the electronic barrier at 300 °C. The lists of fastest steps rank only scissions, chosen transfers and desorption, and not additions or most other reverse steps, which may be faster.", "cycle": {"simulation": "rev-vdW-DF2's at 400 °C", "outcome": "no growth of W, with solid WC favoured", "route": "A closed route for one unit of film, which doesn't run at any useful rate. It's pieced together from the commonest steps in any of that simulation's cycles, with a preference for taking up a co-reactant and for ordinary by-products.", "net": {"reaction": "WF6(g) + 3/2 (CH3)3CNH2(g) → W(s) + 9/8 CH3C(CH2)CH3(g) + 3/2 HCN(g) + 6 HF(g)", "electronic energy, and free energy at 200, 300 and 400 °C with each gas at 1 bar, in eV": {"rev-vdW-DF2": [7.38, 2.59, 1.69, 0.78], "r²SCAN+rVV10": [8.08, 3.29, 2.39, 1.48], "optB88-vdW": [7.66, 2.87, 1.97, 1.06], "RPBE": [6.43, 1.64, 0.74, -0.17]}, "agreement": "The functionals agree on the sign at 300 °C, where they differ by up to 1.65 eV, or 97% of its mean size.", "by_other_methods": {"about": "Enthalpy at 298 K, partly from measurement. The gases and the solid's free atoms are in each method, in Gaussians, with rev-vdW-DF2's vibrations. The atoms condense by their elements' measured enthalpies of sublimation (CRC Handbook, 2000), and a compound forms from its elements in rev-vdW-DF2. It has no spin–orbit coupling, whose lowering of a heavy atom would put deposition further downhill. No rate or simulation uses it. Against the tabulated enthalpies of 12 reductions of gaseous halides and oxides by H₂, the mean absolute error was 0.46 eV (20% of the mean size) in ωB97M-V, 0.55 (23%) in ωB97M(2) and 0.35 (15%) in CCSD(T). So ωB97M-V missed our pass mark (0.5 eV and 15%). On the 26 reactions by which the slabs' methods were checked, the mean absolute error was 0.72 eV (21% of the mean size) in ωB97M-V, 0.85 (25%) in ωB97M(2) and 0.32 (9.4%) in CCSD(T). On the 3 that burn ligands, the mean absolute error was 1.68 eV (2.7% of the mean size) in ωB97M-V, 1.68 (2.7%) in ωB97M(2) and 0.32 (2.1%) in CCSD(T) (on the 1 that gave a value). No scored case had Rh or Ir.", "enthalpy_at_25_°C_eV": {"CCSD(T)": 5.52, "ωB97M-V": 5.79, "ωB97M(2)": 6.11}}}, "doses": [{"dose": "WF6", "sum": "WF6(g) → W(s) + 6 F*", "steps": [{"step": "WF6(g) → WF6*", "rev-vdW-DF2": [-1.14, 0.0, 3.7, 3.6, 3.6], "r²SCAN+rVV10": [-1.62, 0.0, 3.7, 3.6, 3.6], "optB88-vdW": [-1.32, 0.0, 3.7, 3.6, 3.6], "RPBE": [-0.17, 0.0, 2.7, 2.5, 2.5]}, {"step": "WF6* → WF5* + F*", "rev-vdW-DF2": [-1.99, 0.0, 13.0, 13.1, 13.1], "r²SCAN+rVV10": [-2.14, 0.0, 13.0, 13.1, 13.1], "optB88-vdW": [-1.86, 0.0, 13.0, 13.1, 13.1], "RPBE": [-1.49, 0.0, 12.4, 12.1, 12.0], "bonds_at_the_saddle": "W–F 2.18 Å", "log10_prefactor": 13.1}, {"step": "WF5* → WF4* + F*", "rev-vdW-DF2": [-0.54, 0.29, 9.2, 9.8, 10.1], "r²SCAN+rVV10": [-0.55, 0.28, 9.3, 9.9, 10.2], "optB88-vdW": [-0.55, 0.28, 9.3, 9.9, 10.2], "RPBE": [-0.55, 0.35, 8.5, 9.2, 9.6], "bonds_at_the_saddle": "W–F 2.09 Å", "log10_prefactor": 12.3}, {"step": "WF4* → WF3* + F*", "rev-vdW-DF2": [-0.26, 0.67, 5.8, 7.1, 7.9], "r²SCAN+rVV10": [-0.26, 0.74, 5.1, 6.5, 7.4], "optB88-vdW": [-0.24, 0.67, 5.8, 7.1, 7.9], "RPBE": [-0.27, 0.73, 5.3, 6.6, 7.5], "bonds_at_the_saddle": "W–F 2.48 Å", "log10_prefactor": 13.0}, {"step": "WF3* → WF2* + F*", "rev-vdW-DF2": [-0.03, 0.67, 6.2, 7.4, 8.3], "r²SCAN+rVV10": [-0.02, 0.72, 5.6, 6.9, 7.9], "optB88-vdW": [-0.03, 0.66, 6.3, 7.5, 8.4], "RPBE": [0.12, 0.59, 7.0, 8.1, 8.8], "bonds_at_the_saddle": "W–F 2.92 Å", "log10_prefactor": 13.3}, {"step": "WF2* → WF* + F*", "rev-vdW-DF2": [0.23, 0.71, 5.9, 7.2, 8.1], "r²SCAN+rVV10": [0.23, 0.79, 5.0, 6.5, 7.5], "optB88-vdW": [0.23, 0.71, 5.9, 7.2, 8.2], "RPBE": [0.08, 0.51, 8.1, 9.0, 9.7], "bonds_at_the_saddle": "W–F 2.59 Å", "log10_prefactor": 13.5}, {"step": "WF* → W* + F*", "rev-vdW-DF2": [0.62, 0.96, 2.4, 4.1, 5.4], "r²SCAN+rVV10": [0.65, 1.06, 1.3, 3.2, 4.6], "optB88-vdW": [0.61, 0.93, 2.6, 4.4, 5.6], "RPBE": [0.86, 1.13, 0.5, 2.6, 4.1], "bonds_at_the_saddle": "W–F 3.23 Å", "log10_prefactor": 12.5}, {"step": "W* → W(s)", "reaction_energy_eV": {"rev-vdW-DF2": -1.3, "r²SCAN+rVV10": -1.36, "optB88-vdW": -1.22, "RPBE": -1.2}}]}, {"dose": "(CH3)3CNH2", "sum": "3/2 (CH3)3CNH2(g) + 6 F* → 9/8 CH3C(CH2)CH3(g) + 3/2 HCN(g) + 6 HF(g)", "steps": [{"step": "(CH3)3CNH2(g) → (CH3)3CNH2*", "times": "3/2", "rev-vdW-DF2": [-1.41, 0.0, 5.0, 4.9, 4.9], "r²SCAN+rVV10": [-1.6, 0.0, 5.0, 4.9, 4.9], "optB88-vdW": [-1.46, 0.0, 5.0, 4.9, 4.9], "RPBE": [-0.43, 0.0, 4.7, 4.2, 3.8]}, {"step": "(CH3)3CNH2* → CH3C(CH2)(CH3)NH2* + H*", "times": "3/2", "rev-vdW-DF2": [-0.66, 0.59, 7.3, 8.1, 8.7], "r²SCAN+rVV10": [-0.83, 0.58, 7.4, 8.2, 8.8], "optB88-vdW": [-0.55, 0.68, 6.3, 7.3, 8.1], "RPBE": [-0.38, 0.79, 5.1, 6.4, 7.2], "bonds_at_the_saddle": "C–H 1.50 Å", "log10_prefactor": 13.3}, {"step": "CH3C(CH2)(CH3)NH2* → CH3C(CH)(CH3)NH2* + H*", "times": "3/2", "rev-vdW-DF2": [-0.73, 0.48, 9.4, 10.0, 10.5], "r²SCAN+rVV10": [-0.89, 0.46, 9.6, 10.2, 10.7], "optB88-vdW": [-0.65, 0.57, 8.4, 9.2, 9.8], "RPBE": [-0.62, 0.61, 8.0, 8.9, 9.6], "bonds_at_the_saddle": "C–H 1.51 Å", "log10_prefactor": 14.3}, {"step": "CH3C(CH)(CH3)NH2* → CH3C(C)(CH3)NH2* + H*", "times": "3/2", "rev-vdW-DF2": [-0.72, 0.24, 11.4, 11.8, 12.0], "r²SCAN+rVV10": [-0.89, 0.24, 11.4, 11.8, 12.0], "optB88-vdW": [-0.69, 0.25, 11.3, 11.6, 11.9], "RPBE": [0.25, 11.3, 11.6, 11.8], "bonds_at_the_saddle": "C–H 1.63 Å", "log10_prefactor": 13.8}, {"step": "CH3C(C)(CH3)NH2* → CH3C(C)CH3* + NH2*", "times": "3/2", "rev-vdW-DF2": [-0.57, 0.83, 5.5, 6.9, 7.9], "r²SCAN+rVV10": [-0.58, 0.83, 5.4, 6.9, 7.9], "optB88-vdW": [-0.59, 0.82, 5.5, 6.9, 7.9], "RPBE": [-0.51, 0.93, 4.4, 6.0, 7.2], "bonds_at_the_saddle": "C–N 1.96 Å", "log10_prefactor": 14.2}, {"step": "CH3C(C)CH3* → CH3C(C)CH2* + H*", "times": "3/8", "rev-vdW-DF2": [-0.7, 0.48, 8.7, 9.3, 9.8], "r²SCAN+rVV10": [-0.88, 0.4, 9.4, 10.0, 10.4], "optB88-vdW": [-0.57, 0.57, 7.6, 8.5, 9.1], "RPBE": [-0.53, 0.63, 7.1, 8.0, 8.7], "bonds_at_the_saddle": "C–H 1.44 Å", "log10_prefactor": 13.5}, {"step": "CH3C(C)CH2* → CH3C(C)CH* + H*", "times": "3/8", "rev-vdW-DF2": [-0.56, 0.4, 10.4, 10.9, 11.3], "r²SCAN+rVV10": [0.4, 10.3, 10.9, 11.3], "optB88-vdW": [-0.49, 0.43, 10.1, 10.7, 11.1], "RPBE": [-0.58, 0.38, 10.6, 11.1, 11.5], "bonds_at_the_saddle": "C–H 1.53 Å", "log10_prefactor": 14.4}, {"step": "CH3C(C)CH* → CH3CC* + CH*", "times": "3/8", "rev-vdW-DF2": [-1.24, 0.39, 8.7, 9.4, 9.9], "r²SCAN+rVV10": [-1.44, 0.39, 8.7, 9.4, 9.9], "optB88-vdW": [-1.21, 0.42, 8.4, 9.1, 9.7], "RPBE": [-1.23, 0.49, 7.7, 8.6, 9.2], "bonds_at_the_saddle": "C–C 1.84 Å", "log10_prefactor": 12.8}, {"step": "CH3CC* → CH2CC* + H*", "times": "3/8", "rev-vdW-DF2": [0.13, 0.71, 6.6, 7.7, 8.5], "r²SCAN+rVV10": [0.05, 0.73, 6.4, 7.6, 8.4], "optB88-vdW": [0.18, 0.8, 5.7, 6.9, 7.8], "RPBE": [0.23, 0.84, 5.2, 6.6, 7.5], "bonds_at_the_saddle": "C–H 1.62 Å", "log10_prefactor": 14.0}, {"step": "CH2CC* → CHCC* + H*", "times": "3/8", "rev-vdW-DF2": [-0.29, 0.8, 6.0, 7.3, 8.1], "r²SCAN+rVV10": [-0.48, 0.72, 6.8, 7.9, 8.7], "optB88-vdW": [-0.18, 0.92, 4.7, 6.2, 7.2], "RPBE": [-0.15, 0.94, 4.5, 6.0, 7.1], "bonds_at_the_saddle": "C–H 1.43 Å", "log10_prefactor": 14.3}, {"step": "CHCC* → C2* + CH*", "times": "3/8", "rev-vdW-DF2": [-1.25, 0.34, 9.8, 10.4, 10.8], "r²SCAN+rVV10": [-1.45, 0.34, 9.8, 10.4, 10.8], "optB88-vdW": [-1.28, 0.33, 9.9, 10.5, 10.9], "RPBE": [-1.31, 0.34, 9.8, 10.4, 10.8], "bonds_at_the_saddle": "C–C 1.90 Å", "log10_prefactor": 13.4}, {"step": "C2* → 2 C*", "times": "3/8", "rev-vdW-DF2": [0.17, 1.89, -6.3, -2.8, -0.4], "r²SCAN+rVV10": [0.07, 1.94, -6.9, -3.3, -0.8], "optB88-vdW": [0.24, 1.89, -6.3, -2.8, -0.4], "RPBE": [0.37, 1.86, -6.0, -2.6, -0.2], "bonds_at_the_saddle": "C–C 2.04 Å", "log10_prefactor": 13.8}, {"step": "NH2* → NH* + H*", "times": "3/2", "rev-vdW-DF2": [-0.98, 0.58, 9.0, 9.8, 10.3], "r²SCAN+rVV10": [-1.17, 0.51, 9.7, 10.3, 10.8], "optB88-vdW": [-0.92, 0.66, 8.1, 9.0, 9.7], "RPBE": [-0.89, 0.66, 8.2, 9.1, 9.7], "bonds_at_the_saddle": "N–H 1.23 Å", "log10_prefactor": 14.8}, {"step": "NH* → H* + N*", "times": "3/2", "rev-vdW-DF2": [-0.22, 1.24, 1.7, 3.7, 5.2], "r²SCAN+rVV10": [-0.34, 1.28, 1.3, 3.4, 4.9], "optB88-vdW": [-0.2, 1.29, 1.2, 3.3, 4.8], "RPBE": [-0.24, 1.24, 1.7, 3.7, 5.2], "bonds_at_the_saddle": "N–H 1.36 Å", "log10_prefactor": 14.7}, {"step": "CH3C(C)CH3* + H* → CH3C(CH)CH3*", "times": "9/8", "rev-vdW-DF2": [0.51, 0.85, 3.9, 5.5, 6.6], "r²SCAN+rVV10": [0.62, 0.98, 2.5, 4.3, 5.6], "optB88-vdW": [0.52, 0.85, 3.9, 5.4, 6.6], "RPBE": [0.6, 0.91, 3.2, 4.9, 6.1], "bonds_at_the_saddle": "C–H 1.68 Å", "log10_prefactor": 12.9}, {"step": "CH3C(CH)CH3* + H* → CH3C(CH2)CH3*", "times": "9/8", "rev-vdW-DF2": [0.49, 0.93, 3.5, 5.3, 6.5], "r²SCAN+rVV10": [0.59, 1.05, 2.2, 4.2, 5.6], "optB88-vdW": [0.45, 0.93, 3.6, 5.3, 6.5], "RPBE": [0.48, 0.95, 3.3, 5.1, 6.4], "bonds_at_the_saddle": "C–H 1.71 Å", "log10_prefactor": 13.4}, {"step": "CH3C(CH2)CH3* → CH3C(CH2)CH3(g)", "times": "9/8", "rev-vdW-DF2": [1.7, 1.7, -0.6, 2.6, 4.9], "r²SCAN+rVV10": [2.02, 2.02, -3.9, -0.1, 2.5], "optB88-vdW": [1.58, 1.58, 0.7, 3.7, 5.8], "RPBE": [0.5, 0.5, 12.2, 13.1, 13.1], "log10_prefactor": 17.6}, {"step": "C* + H* → CH*", "times": "3/4", "rev-vdW-DF2": [-0.11, 1.17, 1.2, 3.3, 4.8], "r²SCAN+rVV10": [-0.01, 1.26, 0.3, 2.6, 4.2], "optB88-vdW": [-0.17, 1.16, 1.3, 3.4, 4.9], "RPBE": [-0.25, 1.06, 2.4, 4.3, 5.7], "bonds_at_the_saddle": "C–H 1.58 Å", "log10_prefactor": 13.6}, {"step": "CH* + N* → HCN*", "times": "3/2", "rev-vdW-DF2": [0.8, 1.77, -6.0, -2.7, -0.4], "r²SCAN+rVV10": [0.92, 1.96, -8.1, -4.4, -1.9], "optB88-vdW": [0.84, 1.75, -5.8, -2.6, -0.3], "RPBE": [0.83, 1.8, -6.4, -3.0, -0.7], "bonds_at_the_saddle": "C–N 2.00 Å", "log10_prefactor": 12.8}, {"step": "HCN* → HCN(g)", "times": "3/2", "rev-vdW-DF2": [3.62, 3.62, -20.9, -14.3, -9.6], "r²SCAN+rVV10": [4.06, 4.06, -25.6, -18.1, -12.9], "optB88-vdW": [3.44, 3.44, -19.0, -12.7, -8.3], "RPBE": [2.87, 2.87, -12.9, -7.7, -4.0], "log10_prefactor": 17.5}, {"step": "F* + H* → HF*", "times": "6", "rev-vdW-DF2": [1.61, 1.69, -4.2, -1.1, 1.1], "r²SCAN+rVV10": [1.81, 1.89, -6.3, -2.8, -0.4], "optB88-vdW": [1.64, 1.74, -4.6, -1.5, 0.8], "RPBE": [1.44, 1.58, -3.0, -0.1, 2.0], "bonds_at_the_saddle": "F–H 1.15 Å", "log10_prefactor": 13.8}, {"step": "HF* → HF(g)", "times": "6", "rev-vdW-DF2": [0.31, 0.31, 11.0, 11.5, 11.8], "r²SCAN+rVV10": [0.41, 0.41, 9.9, 10.6, 11.1], "optB88-vdW": [0.31, 0.31, 11.0, 11.5, 11.8], "RPBE": [0.04, 0.04, 13.0, 13.1, 13.1], "log10_prefactor": 14.2}]}]}, "competing_reactions": {"fastest_steps_of_each_reactant_and_ligand": {"WF6*": [{"step": "WF6* → WF5* + F*", "values": "as above"}, {"step": "WF6* + H* → WF5* + HF*", "note": "Its top isn't a converged saddle, but is held where a learned potential's was. In DFT further bonds parted beyond its top.", "rev-vdW-DF2": [-0.37, 4.4, 5.8, 6.9], "r²SCAN+rVV10": [-0.33, 0.83, 3.8, 5.4, 6.5], "optB88-vdW": [-0.22, 4.4, 5.9, 6.9], "RPBE": [-0.05, 0.65, 5.7, 6.9, 7.8], "log10_prefactor": 12.6}, {"step": "WF6* → WF6(g)", "rev-vdW-DF2": [1.14, 1.14, 3.7, 5.6, 7.0], "r²SCAN+rVV10": [1.62, 1.62, -1.5, 1.4, 3.4], "optB88-vdW": [1.32, 1.32, 1.8, 4.1, 5.7], "RPBE": [0.17, 0.17, 13.0, 13.1, 13.1], "log10_prefactor": 15.7}], "(CH3)3CNH2*": [{"step": "(CH3)3CNH2* → CH3C(CH2)(CH3)NH2* + H*", "values": "as above"}, {"step": "(CH3)3CNH2* → (CH3)3CNH2(g)", "rev-vdW-DF2": [1.41, 1.41, 2.7, 5.2, 6.9], "r²SCAN+rVV10": [1.6, 1.6, 0.7, 3.5, 5.5], "optB88-vdW": [1.46, 1.46, 2.2, 4.7, 6.5], "RPBE": [0.43, 0.43, 13.0, 13.1, 13.1], "log10_prefactor": 17.6}]}, "the_precursor_alone": {"about": "One dose and purge of the precursor on the clean face at 400 °C, in rev-vdW-DF2's simulation.", "gases_given_off_less_taken_up_per_nm2": {"WF6(g)": -2.4, "WF5(g)": 0.21}, "left_on_each_nm2": {"F*": 13}, "doubt": "For its gases to leave at 400 °C, the model's crowding has to weaken their binding: WF5's by at least 1.1 eV. On a real face they may stay, or react in another way.", "one_of_its_routes": "WF6(g) → W(s) + 6 F*", "steps": [{"step": "WF6(g) → WF6*", "values": "as above"}, {"step": "WF6* → WF5* + F*", "values": "as above"}, {"step": "WF5* → WF4* + F*", "values": "as above"}, {"step": "WF4* → WF3* + F*", "values": "as above"}, {"step": "WF3* → WF2* + F*", "values": "as above"}, {"step": "WF2* → WF* + F*", "values": "as above"}, {"step": "WF* → W* + F*", "values": "as above"}, {"step": "W* → W(s)", "values": "as above"}]}, "by_thermodynamics": {"about": "Each reactant's most favourable overall reaction by itself or with the film, whatever its rate, among the calculated solids and this network's gases, by rev-vdW-DF2's free energy at 300 °C.", "WF6": "none", "(CH3)3CNH2": {"reaction": "6 W(s) + (CH3)3CNH2(g) → W2N(s) + 4 WC(s) + 11/2 H2(g)", "electronic energy, and free energy at 200, 300 and 400 °C with each gas at 1 bar, in eV": {"rev-vdW-DF2": [-0.35, -3.87, -4.34, -4.81], "r²SCAN+rVV10": [0.3, -3.22, -3.69, -4.16], "optB88-vdW": [-0.29, -3.8, -4.27, -4.75], "RPBE": [1.54, -1.97, -2.44, -2.92]}, "agreement": "The functionals agree on the sign at 300 °C, where they differ by up to 1.90 eV, or 52% of its mean size."}}, "decomposition_in_the_gas": {"method": "Single points in Gaussian bases in our DFT code, on PBE0-D3(BJ) structures, for the single steps that a search with the learned potential OrbMol-v2 found likeliest. Saddles have transition-state theory's rates, and bonds that break without one a ceiling, from rejoining at every collision. The rates are for 10 Pa of the vapour in 100 Pa of N2, and are forward ones alone, so less is lost where the products rejoin. Surfaces, chains and routes of several steps aren't counted, and can be far faster. Against 5 measured rates of silanes' and aluminium alkyls' eliminations at high pressure, the rates were off by a mean factor of 18.1 in ωB97M-V, 19.8 in PBE0-D3(BJ) and 86.0 in r²SCAN-D4. As free-energy barriers, in ωB97M-V, 8 differences between them of over 0.2 eV (0.68 on average) were 29% off, and 100% had the right sign. So ωB97M-V missed our pass mark (tenfold, with differences under 50% off and 85% right in sign). No transition metal's rate was checked, nor the slowing at low pressure. These rates aren't in the simulation.", "WF6": {"fastest_at_400_°C": "WF6 → WF5 + F", "log10 of a ceiling on the calculated channels' forward rate per second at 200, 300 and 400 °C": {"ωB97M-V": [-33.5, -24.4, -18.0], "PBE0-D3(BJ)": [-33.9, -24.7, -18.2], "r²SCAN-D4": [-38.8, -28.7, -21.6], "ωB97M(2)": [-34.9, -25.5, -18.9], "CCSD(T)": [-35.2, -25.7, -19.1]}}, "(CH3)3CNH2": {"fastest_at_400_°C": "(CH3)3CNH2 → CH3C(CH3)NH2 + CH3", "log10 of a ceiling on the calculated channels' forward rate per second at 200, 300 and 400 °C": {"ωB97M-V": [-17.9, -11.6, -7.0], "PBE0-D3(BJ)": [-16.1, -9.9, -5.6], "r²SCAN-D4": [-13.8, -7.9, -3.9], "ωB97M(2)": [-18.6, -12.3, -7.6], "CCSD(T)": [-18.3, -11.8, -7.1]}}}}, "simulated_growth": {"about": "Simulated every 25 °C. Growth is the metal's atoms a nm² in the last cycle, and counts from 0.15. It's unlimited, as in chemical vapour deposition, if it's over 30 or if a dose of the precursor by itself still deposits over a quarter as much after 200 to 1,900 s of it, on the shared steps, which lack any traps or routes that this cycle's add. That deposit may then still be changing, by tenfold or more. What one reactant deposits otherwise is named at about that share, and etching is a net loss of the metal. Such rates assume an endless supply of gas. Self-limited growth needn't be saturated, since the cycle may clear the residues that stop a reactant by itself. A window is where growth is self-limited, the metal's share of the deposit is within 9 at.% of the film's, the precursor doesn't go on depositing with its residues, and no foreign solid is named. One is named only if it's favoured at the end of every dose (in unlimited growth, of the precursor's), among the elements and the incomplete set of compounds, nearly all binary, that were calculated. The face also has to hold over one atom a nm² of each of its foreign elements, even if only in whole ligands, so a solid may be favoured within a window too. Of several, the one that gains most for each of its atoms is named, though another may be more stable. All four functionals put every checked deposition from a halide, a carbonyl or RuO4 too far uphill, by about half of its enthalpy's mean size, so a lack of growth, or etching, may be false even where they agree.", "doubt": "Up to 400 °C the film is etched as WF5 in only some functionals (350 to 400 °C in RPBE), so that may be their error.", "rev-vdW-DF2": {"outcomes": {"50 to 150 °C": "no growth of W", "175 to 400 °C": "no growth of W, with solid WC favoured", "425 to 450 °C": "no growth of W, with solid C favoured", "475 °C": "no growth of W", "500 to 650 °C": "no growth of W, with solid C favoured"}, "°C": [100, 150, 200, 250, 300, 350, 400], "W in a cycle": [0, 0, 0, 0, 0, 0, 0], "W from the precursor alone": [0, 0, 0, 0.028, 0.01, 0, 0], "at_400_°C_where_the_cycles_give_no_growth": {"left_on_each_nm2": {"F*": 7.7, "C2*": 3.3, "N*": 1.6}}}, "r²SCAN+rVV10": {"outcomes": {"50 to 200 °C": "no growth of W", "225 to 325 °C": "no growth of W, with solid WC favoured", "350 to 450 °C": "no growth of W, with solid C favoured", "475 to 650 °C": "no growth of W"}, "°C": [100, 150, 200, 250, 300, 350, 400], "W in a cycle": [0, 0, 0, 0, 0, 0, 0], "W from the precursor alone": [0, 0, 0, 0, 0.016, 0, 0], "at_400_°C_where_the_cycles_give_no_growth": {"left_on_each_nm2": {"F*": 15, "C2*": 0.78, "N*": 0.39}}}, "optB88-vdW": {"outcomes": {"50 to 150 °C": "no growth of W", "175 to 300 °C": "no growth of W, with solid WC favoured", "325 to 650 °C": "no growth of W, with solid C favoured"}, "°C": [100, 150, 200, 250, 300, 350, 400], "W in a cycle": [0, 0, 0, 0, 0, 0, 0], "W from the precursor alone": [0, 0, 0, 0.028, 0, 0, 0], "at_400_°C_where_the_cycles_give_no_growth": {"left_on_each_nm2": {"F*": 7.9, "C2*": 3.2, "N*": 1.6}}}, "RPBE": {"outcomes": {"50 to 325 °C": "no growth of W", "350 to 525 °C": "etching", "550 to 650 °C": "etching, with solid WC favoured"}, "°C": [100, 150, 200, 250, 300, 350, 400], "W in a cycle": [0, 0, 0, 0, -0.041, -0.28, -1.3], "W from the precursor alone": [0, 0, 0.0093, 0.0079, -0.041, -0.28, -1.3], "at_325_°C_where_the_cycles_give_no_growth": {"left_on_each_nm2": {"F*": 8.9, "WF3*": 0.18}}}, "rev-vdW-DF2, if every adsorbate crowds every other": {"50 to 200 °C": "no growth of W", "225 to 425 °C": "no growth of W, with solid WC favoured", "450 °C": "no growth of W, with solid C favoured", "475 °C": "no growth of W", "500 to 625 °C": "no growth of W, with solid C favoured", "650 °C": "no growth of W, with solid WC favoured"}, "rev-vdW-DF2, if a metal atom can join or leave the film with one halogen, as at a kink": {"50 to 200 °C": "no growth of W", "225 to 650 °C": "no growth of W, with solid WC favoured"}}, "one_simulated_cycle": {"about": "Cycle 100 of rev-vdW-DF2's simulation at 400 °C, on each nm². Only the largest amounts are given.", "doses": [{"dose": "WF6", "gases_given_off_less_taken_up": {}, "left_after_its_purge": {"F*": 7.7, "C2*": 3.3, "N*": 1.6}}, {"dose": "(CH3)3CNH2", "gases_given_off_less_taken_up": {}, "left_after_its_purge": {"F*": 7.7, "C2*": 3.3, "N*": 1.6}}]}, "simulated_window_up_to_400_°C": {"rev-vdW-DF2": "none", "r²SCAN+rVV10": "none", "optB88-vdW": "none", "RPBE": "none", "agreement": "No functional has one.", "rev-vdW-DF2, if every adsorbate crowds every other": "none", "rev-vdW-DF2, if a metal atom can join or leave the film with one halogen, as at a kink": "none"}}